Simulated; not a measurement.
{"formula": "BiNb4Se8", "space_group": "Imm2", "property": "magnetic ordering temperature, exchange couplings and magnons", "method": {"name": "r²SCAN linear response, with a classical Monte Carlo", "program": "The DFT code and UppASD 6.0.2"}, "notes": ["These values belong to the calculated collinear order, which may well not be the real one, and another order would have others.", "The spins are turned slightly, with all the electrons free to relax, and the energy is mapped on E = −Σ J e·e over pairs of unit vectors, so a positive J favours parallel spins.", "The Curie–Weiss temperature is much rougher than an ordering temperature, and can have the wrong sign where couplings compete.", "A coupling's neighbours are the number of such pairs that an atom of its first site has, on average.", "An element's sites are numbered as they come in the structure.", "The values leave out spin–orbit coupling."], "caution": "Some of these results are doubtful; see the notes after them.", "values": {"curie_temperature_K": 9.0, "mean_field_temperature_K": 15, "curie_weiss_temperature_K": 15, "model_keeps_the_order": true, "magnon_bandwidth_meV": 44, "mean_spins_with_what_they_induce_μB": {"Nb2": 0.28}, "chief_couplings": [{"pair": "Nb2–Nb2", "distance_Å": 3.4, "neighbours": 1, "J_meV": 2.05}, {"pair": "Nb2–Nb2", "distance_Å": 4.47, "neighbours": 1, "J_meV": 0.19}, {"pair": "Nb2–Nb2", "distance_Å": 6.52, "neighbours": 4, "J_meV": -0.02}, {"pair": "Nb2–Nb2", "distance_Å": 7.6, "neighbours": 4, "J_meV": 0.07}, {"pair": "Nb2–Nb2", "distance_Å": 7.6, "neighbours": 4, "J_meV": 0.01}, {"pair": "Nb2–Nb2", "distance_Å": 7.88, "neighbours": 2, "J_meV": 0.12}, {"pair": "Nb2–Nb2", "distance_Å": 10.64, "neighbours": 2, "J_meV": 0.1}, {"pair": "Nb2–Nb2", "distance_Å": 11.28, "neighbours": 1, "J_meV": 0.14}]}, "structure": {"cell": {"a": 7.449, "b": 7.876, "c": 10.645}, "sites": [["Bi", "2a", 0, 0, 0], ["Nb", "4c", 0.1909, 0, 0.4281], ["Nb", "4d", 0, 0.2159, 0.6248], ["Se", "4c", 0.2499, 0, 0.6652], ["Se", "4c", 0.2759, 0, 0.1645], ["Se", "4d", 0, 0.2653, 0.3913], ["Se", "4d", 0, 0.3073, 0.8801]], "relaxed_in": "r²SCAN", "starting_structure": "a calculated one from the Alexandria database"}, "ground_state": {"method": "r²SCAN", "program": "dft", "energy_above_hull_meV_per_atom": 98, "magnetic_order": "ferromagnetic"}, "notes_on_the_results": {"notes": ["No d or f shell in it has a moment of over 0.25 μB, so the model takes the atoms with the largest moments for its spins. Such moments needn't act as rigid spins, so its temperatures may be far off.", "In this calculation it is a metal.", "All of one atom's couplings add up to: Nb2 +3.76 meV. The model fades them out between 12 and 24 Å, and each sum is of the faded ones, though the chief couplings are given whole.", "In the model this order is stable against every small turn, so no spiral, canting or other order lies lower.", "Moments this small change their size as they turn, which the model leaves out, so the temperatures may be wrong by a factor of two or more.", "The magnons are from linear spin-wave theory without anisotropy, and the stiffness D of ħω = Dq² is 156 meV Å², the geometric mean of three principal values that run from 49 to 290. That is an exchange stiffness A of 0.11 pJ/m. But the long waves depend too much on distant couplings for that to be given as a value. The higher magnons would be broadened by the electrons' spin flips. The model holds these small moments at a fixed size, so its magnons may be far off.", "The response is on a k-mesh of 343 points, with a smearing of 0.1 eV.", "A metal's distant couplings converge slowly. In our test on 142 metals of up to 16 atoms, by the force theorem, a k-mesh 1.5 times as fine, with the couplings faded out by 36 Å, changed the mean-field temperature by a median 1%. It changed those stiffnesses and magnon speeds that we would give as values by a median 3%, and one in ten by over 14%, and it reversed the order's stability against small turns in 9 of the metals.", "The remaining notes are on the crystal's structure and ground state.", "The crystal's relaxation began in space group F-43m with 13 atoms in the primitive cell, and didn't keep that symmetry.", "DFT often gives a metal weak moments that the real one lacks, so this one's may not be real."]}, "run_times": {"this_property": ["r²SCAN single point (13 atoms, 48 k-points, spin-polarised, light settings): 34 s on 4 vCPUs (Intel Xeon).", "r²SCAN single point with exchange couplings (13 atoms, 7×7×7 k-mesh, spin-polarised): 23 min on 16 vCPUs (Intel Xeon).", "UppASD, classical Heisenberg Monte Carlo temperature scan with the model's ground state and spin waves (2 spins and 366 couplings per cell, supercells of some thousands of spins): 2.3 min on 2 vCPUs (AMD EPYC).", "Together these used 6.4 vCPU-hours."]}}